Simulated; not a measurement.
{"formula": "LaAg2F11", "space_group": "Ibam", "property": "band gap", "method": {"name": "HSE06, without phonons or spin–orbit coupling, but for the values that name the coupling", "program": "dft", "known_error": "In our one test on a compound with trivalent Cu, Ag or Au, the mixed-valent AgO, HSE06's gap was a few tenths of an eV narrower than the measured one, though it often overstates other metals' gaps between d levels."}, "notes": ["Coordinates of k are in the reciprocal axes of the conventional cell.", "The remaining notes are on the crystal's structure and ground state.", "DFT overbinds the F₃⁻ ion. In our test of the free ion, F⁻ and F₂ bind by 1.03 eV in CCSD(T), but by 1.76 in r²SCAN and 1.24 in HSE06. So a crystal that holds it can seem more stable than it is, by about that difference for each ion. In our tests on three salts of Br₃⁻ and I₃⁻, which are measured from the solid halogens, r²SCAN and HSE06 differed by under 0.1 eV, against 0.6 to 0.7 for those of F₃⁻."], "values": {"band_gap_eV": 1.93, "gap_type": "indirect, but nearly direct", "valence_top_at": "Γ", "conduction_bottom_at": "zone-boundary point k = (0, 0, 1)", "least_direct_gap_eV": 1.94, "least_direct_gap_at": "Γ", "band_gap_with_spin_orbit_eV": 1.94}, "structure": {"cell": {"a": 8.658, "b": 9.954, "c": 10.583}, "sites": [["Ag", "8j", 0.1933, 0.2959, 0], ["La", "4a", 0, 0, 0.25], ["F", "4d", 0.5, 0, 0], ["F", "8j", 0.0991, 0.6497, 0], ["F", "16k", 0.1036, 0.1822, 0.1291], ["F", "16k", 0.2131, 0.0911, 0.3729]], "relaxed_in": "r²SCAN", "starting_structure": "a calculated one from the Alexandria database"}, "ground_state": {"method": "r²SCAN", "program": "dft", "energy_above_hull_meV_per_atom": 85, "band_gap_eV": 0.59, "magnetic_order": "none"}, "notes_on_the_results": {"notes": ["The gap with spin–orbit coupling is HSE06's, plus the 0.01 eV that the coupling adds to the gap in r²SCAN on this structure.", "In hindsight, the test on AgO probably shows no error of HSE06's."]}, "run_times": {"this_property": ["HSE06 single point (28 atoms, 32 k-points): 21 s on 16 vCPUs (AMD EPYC).", "r²SCAN+SOC single point with band energies (28 atoms, 32 k-points, with a search for the band edges over many further k-points): 39 s on 16 vCPUs (Intel Xeon).", "Together these used 16 vCPU-minutes.", "Of these, the runs added for a study of the band edges with spin–orbit coupling (methods run: r²SCAN+SOC) used 10 vCPU-minutes.", "A calculation may also rest on runs that weren't added for it."]}}